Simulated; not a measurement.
{"title": "On bare wurtzite ZnO(10-10), GaCl₃ converts the oxide: one Zn atom leaves with Cl ligands, and the rest of the reagent stays", "sort": "conversion", "process": "A model of a step in thermal atomic layer etching. Materials and reagents are varied systematically, so this pair needn't be a known or workable etch.", "surface": "bare wurtzite ZnO(10-10). The reacting atom is one of the top Zn atoms, chosen for its low coordination. It starts with 3 O as neighbours.", "notation": "Each energy is that of its equation's right side less the left, so it's negative where energy is released. What isn't in square brackets is a gas.", "series": [{"series": "On oxides, GaCl₃ converts the oxide: a metal atom leaves with Cl ligands, and the rest of the reagent stays", "what_changes": "the surface", "here": "bare wurtzite ZnO(10-10)"}, {"series": "On bare wurtzite ZnO(10-10), a reagent converts the oxide: one Zn atom leaves with Cl ligands, and the rest of the reagent stays", "what_changes": "the reagent", "here": "GaCl₃"}, {"series": "On bare wurtzite ZnO(10-10), MCl₃ converts the oxide: one Zn atom leaves with Cl ligands, and the rest of the reagent stays", "what_changes": "the central atom M", "here": "Ga"}], "method": {"slab": "The slab was cut from the bulk crystal, with 4 bilayers, of which the lowest 2 are held. Its back is bare and relaxed. For this record DFT relaxed all but the 64 held atoms of the slab's 128 (Zn₆₄O₆₄), in a periodic cell of 12.23 by 12.23 Å at 116° (1.34 nm²) that is 30 Å high.", "dft": "Plane-wave PAW DFT in our DFT code, with a cutoff of 570 eV (around which the plane waves fade out), the Γ point alone, Gaussian smearing of 0.02 eV and a dipole correction. Each gas is one molecule in a box, at the same cutoff. Structures were converged on r²SCAN+rVV10's own forces, to 0.03 eV/Å unless a doubt says otherwise, by our optimiser, in which a learned potential only chooses the next point. Each energy is then a single point with a search for lower electronic states, magnetic ones included. The values in HSE06-D3(BJ), rev-vdW-DF2, RPBE and ωB97M-V are such single points on r²SCAN+rVV10's structures, and not those methods' own minima or saddles. RPBE has no dispersion term, so can put a state that dispersion binds, as it does a large adsorbed molecule, far too high.", "search": "Each changed surface was searched with the potential PET-MAD-S 1.6, learned from r²SCAN without spin, with D3(BJ) added, in 432 relaxations from random starts, short hot dynamics, ligands placed anew and hops of anions. Only forms in which every ligand is whole and bonded to some metal atom or the new centre, and no other metal atom has moved by over 1.6 Å, were counted. Those counts include a deeper search, from new starts and with more moves of anions, for the surface with 1 Ga in place of its Zn atom, and 1 Cl adsorbed. Molecules' shapes and spins were searched with the learned potential OrbMol-v2. DFT relaxed the lowest one or few of each, and its own lowest is given. A lower form may exist."}, "known_errors": ["This sort of step hasn't been checked against measurements on surfaces.", "A search with twice the effort and another seed led DFT to a form of one of the changed surfaces over 0.1 eV lower in 11 of 46 repeated cases (by up to 1.33 eV). Those repeats were made without any deeper search. On halides, slabs with 1.5 to 2.1 times the atoms changed 12 cases' energies by 0.076 eV on average (2.1% of their mean size), and by at most 0.22. VASP, on the same structures and where it found the same total moments, changed 26 cases' energies by 0.035 eV on average (1.3% of their mean size), and by at most 0.18. A finer k-mesh changed 24 cases' energies by 0.007 eV on average (0.2% of their mean size), and by at most 0.08.", "With two or more ligands on the atom, one search alone can miss a far lower form. ", "Molecules and crystals passed our check of the changes between like cases, against measured or tabulated enthalpies, which include the vibrations that these energies lack. r²SCAN+rVV10's mean errors, with their shares of the enthalpies' mean size, were 0.17 eV (5%) for 19 sublimations of halides, 0.10 eV (9%) for 13 gaseous dimers and adducts, 0.31 eV (33%) for 9 gas reactions that each exchange two to four F for Cl (half of it from InF₃ alone) and 0.33 eV (35%) for 4 reactions that form gaseous acetylacetonates. In the first two groups its values mostly lie above the enthalpies. On r²SCAN+rVV10's structures the four shares were 4, 8, 50 and 52% in HSE06-D3(BJ); 11, 10, 39 and 46% in rev-vdW-DF2; 43, 42, 41 and 53% in RPBE; 4, 5, 35 and 24% in ωB97M-V.", "Energies are electronic ones, extrapolated to no smearing, with no zero-point, thermal or entropy terms and no spin–orbit coupling. They hold for this slab and coverage, and the slab's size wasn't varied for this case.", "These are differences between minima. No barrier was calculated, nor any decomposition of the ligands, and each gas is the one written molecule, though some would condense or form larger ones.", "A conversion counts from the free reagent and the bare surface, so it includes the binding of all that stays. The merely adsorbed reagent may lie far lower, so a negative value doesn't show that the oxide is etched."], "values": [{"quantity": "energy of the conversion", "definition": "[the starting surface] + GaCl₃ → [the surface with 1 Ga in place of its Zn atom, and 1 Cl adsorbed] + ZnCl₂", "eV": {"r²SCAN+rVV10": -1.34, "HSE06-D3(BJ)": -1.46, "rev-vdW-DF2": -1.27, "RPBE": -1.14, "ωB97M-V": -1.48}, "agreement": "The 4 methods with dispersion agree on the sign, and span 0.21 eV, or 16% of r²SCAN+rVV10's value. RPBE, without dispersion, has the same sign as r²SCAN+rVV10."}], "states": {"about": "All of these are r²SCAN+rVV10's, unless a key names another method. An atom's number is its place in the cell, and a bonded neighbour is any atom within about 1.3 times the sum of the covalent radii. A slab's gap and edges are those of the whole thin slab at its k-points, surface states and underside included, so they aren't the material's own. Where a molecule has no bound empty level, its LUMO is a state of its box. The dipole is the whole cell's, and is positive where its positive end is on top. Numbers differ from state to state. Positions are those of the reacting atom, its ligands and their bonded neighbours, or of the atoms around a vacancy, with the vacuum along +z.", "each": [{"state": "the starting surface", "formula": "Zn₆₄O₆₄", "bonded_neighbours_Å": {"Zn115": "O123 1.84, O107 1.91, O110 1.91"}, "bonds_that_tie_it_to_the_surface_Å": {"Zn115": [1.84, 1.91, 1.91]}, "bader_charges_e": {"Zn115": 1.25}, "gap_eV": {"r²SCAN+rVV10": 1.26, "HSE06-D3(BJ)": 2.55}, "band_edges_from_the_vacuum_eV": {"r²SCAN+rVV10": {"highest_filled": -5.91, "lowest_empty": -4.65}, "HSE06-D3(BJ)": {"highest_filled": -6.72, "lowest_empty": -4.17}}, "dipole_e_Å": -0.02, "positions_Å": "O107 -3.77 9.94 14.35; O110 -5.47 7.20 14.35; Zn115 -3.92 8.13 14.97; O123 -2.39 7.18 15.32"}, {"state": "GaCl₃", "formula": "GaCl₃", "bonded_neighbours_Å": {"Ga1": "Cl4 2.10, Cl3 2.10, Cl2 2.10"}, "bader_charges_e": {"Ga1": 1.61, "Cl4": -0.54}}, {"state": "the surface with 1 Ga in place of its Zn atom, and 1 Cl adsorbed", "formula": "GaZn₆₃O₆₄Cl", "bonded_neighbours_Å": {"Ga128": "O122 1.80, O107 1.90, O110 1.90, Cl129 2.14"}, "bonds_that_tie_it_to_the_surface_Å": {"Ga128": [1.8, 1.9, 1.9]}, "ligands'_bonds_to_metal_atoms_Å": ["Cl: Cl129–Ga128 2.14"], "bader_charges_e": {"Ga128": 1.85, "Cl129": -0.61}, "gap_eV": {"r²SCAN+rVV10": 1.29, "HSE06-D3(BJ)": 2.59}, "band_edges_from_the_vacuum_eV": {"r²SCAN+rVV10": {"highest_filled": -6.34, "lowest_empty": -5.05}, "HSE06-D3(BJ)": {"highest_filled": -7.19, "lowest_empty": -4.6}}, "dipole_e_Å": -0.33, "positions_Å": "O107 -3.80 9.83 14.40; O110 -5.39 7.26 14.39; O122 -2.51 7.25 15.13; Ga128 -4.03 8.20 15.34; Cl129 -4.63 8.57 17.36"}, {"state": "ZnCl₂", "formula": "ZnCl₂", "bonded_neighbours_Å": {"Zn1": "Cl3 2.05, Cl2 2.05"}, "bader_charges_e": {"Zn1": 1.09, "Cl2": -0.55, "Cl3": -0.55}, "homo_lumo_gap_eV": {"r²SCAN+rVV10": 5.9, "HSE06-D3(BJ)": 6.79}, "positions_Å": "Zn1 8.00 8.00 8.00; Cl2 9.57 6.68 8.10; Cl3 6.44 9.32 7.91"}]}, "run_times": ["r²SCAN+rVV10 relaxation in our DFT code, with the learned potential PET-MAD choosing the steps, 2 runs (128 to 129 atoms): 30 to 54 s each on 16 vCPUs (AMD EPYC).", "r²SCAN+rVV10 single point in our DFT code, with a search for lower electronic states, 2 runs (128 to 129 atoms): 71 to 170 s each on 16 vCPUs (AMD EPYC, Intel Xeon).", "search for low forms with the learned potential PET-MAD and D3(BJ), 3 runs (129 atoms): 1,429 to 3,348 s each on 16 vCPUs (AMD EPYC).", "search for low forms with the learned potential PET-MAD and D3(BJ), 2 runs (128 to 129 atoms): 1,570 to 2,413 s each on 32 vCPUs (AMD EPYC).", "rev-vdW-DF2 single point in our DFT code, with a search for lower electronic states, 2 runs (128 to 129 atoms): 40 to 70 s each on 16 vCPUs (AMD EPYC).", "RPBE single point in our DFT code, with a search for lower electronic states, 2 runs (128 to 129 atoms): 31 to 147 s each on 16 vCPUs (AMD EPYC, Intel Xeon).", "HSE06-D3(BJ) single point in our DFT code, with a search for lower electronic states (128 atoms): 13 s on one H200.", "ωB97M-V single point in our DFT code, with a search for lower electronic states, 2 runs (128 to 129 atoms): 30 s each on one H100.", "search for a molecule's low forms with the learned potential OrbMol-v2, 2 runs (3 to 4 atoms): 17 to 20 s each on 8 vCPUs (AMD EPYC).", "r²SCAN+rVV10 relaxation of a molecule in our DFT code, with the learned potential OrbMol-v2 choosing the steps, 2 runs (3 to 4 atoms): 16 to 19 s each on 16 vCPUs (AMD EPYC).", "r²SCAN+rVV10 single point of a molecule in our DFT code, with a search for lower electronic states, 2 runs (3 to 4 atoms): 33 to 41 s each on 8 vCPUs (AMD EPYC).", "rev-vdW-DF2 single point of a molecule in our DFT code, with a search for lower electronic states, 2 runs (3 to 4 atoms): 19 to 23 s each on 8 vCPUs (AMD EPYC).", "RPBE single point of a molecule in our DFT code, with a search for lower electronic states, 2 runs (3 to 4 atoms): 10 to 12 s each on 8 vCPUs (AMD EPYC).", "HSE06-D3(BJ) single point of a molecule in our DFT code, with a search for lower electronic states, 2 runs (3 to 4 atoms): 24 to 27 s each on 8 vCPUs (AMD EPYC).", "ωB97M-V single point of a molecule in our DFT code, with a search for lower electronic states, 2 runs (3 to 4 atoms): 56 to 72 s each on 8 vCPUs (AMD EPYC).", "HSE06-D3(BJ) single point in our DFT code, with a search for lower electronic states (129 atoms): 17 s on one H100."]}